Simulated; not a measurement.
{"formula": "Y4IrZn3", "space_group": "P4/mmm", "property": "electric field gradients and quadrupole couplings", "method": {"name": "r²SCAN", "program": "dft", "known_error": "These runs use's own PAW data, which differ from the ground state's."}, "notes": ["The gradients are for atoms at rest. Vzz is the tensor's principal value of largest size. A coupling is the size of eQVzz/h, for the isotope's tabulated quadrupole moment Q (Stone, IAEA, INDC(NDS)-0833, 2021). A site's number counts its element's sites in the structure's order.", "Spin–orbit coupling is left out, which can move the gradients at and beside Ir. In our tests it moved some heavy elements' by next to nothing, and Bi's in Bi₂Se₃ by over half."], "caution": "Some of these results are doubtful; see the notes after them.", "structure": {"cell": {"a": 3.518, "c": 14.147}, "sites": [["Y", "2g", 0, 0, 0.1157], ["Y", "2g", 0, 0, 0.3724], ["Ir", "1c", 0.5, 0.5, 0], ["Zn", "1d", 0.5, 0.5, 0.5], ["Zn", "2h", 0.5, 0.5, 0.2479]], "relaxed_in": "r²SCAN", "starting_structure": "a calculated one from the Alexandria database"}, "values": {"sites": {"Y1": {"Vzz_1e21_V_per_m2": 0.26, "asymmetry": 0.0}, "Y2": {"Vzz_1e21_V_per_m2": 0.09, "asymmetry": 0.0}, "Ir": {"Vzz_1e21_V_per_m2": -1.71, "asymmetry": 0.0, "Vzz_axis": "along c", "isotope": "191Ir", "quadrupole_coupling_size_MHz": 33.8, "highest_NQR_line_MHz": 16.9}, "Zn1": {"Vzz_1e21_V_per_m2": -0.35, "asymmetry": 0.0, "isotope": "67Zn", "quadrupole_coupling_size_MHz": 1.03, "highest_NQR_line_MHz": 0.31}, "Zn2": {"Vzz_1e21_V_per_m2": 0.9, "asymmetry": 0.0, "isotope": "67Zn", "quadrupole_coupling_size_MHz": 2.64, "highest_NQR_line_MHz": 0.793}}}, "ground_state": {"method": "r²SCAN", "program": "dft", "energy_above_hull_meV_per_atom": 33, "magnetic_order": "none"}, "notes_on_the_results": {"notes": ["At Ir, a coarser mesh of k-points changes the gradient by 14%.", "By Löwdin's projections in the DFT code, Ir's d orbitals hold 8.17 electrons, and dxy + dx²−y² − (dxz + dyz)/2 − dz² is +0.01, with z along the axis of Vzz. These counts move charge from anions to cations, so they compare only between sites with like neighbours, and to about 0.03 electron. A positive imbalance makes Vzz more positive, but uneven p orbitals, which aren't counted, often outweigh it.", "The gradient at Ir is less sure than the known error says.", "At Y1, Y2, Zn1 and Zn2, a coarser mesh of k-points may change the gradient by up to a quarter, or by 0.04 × 10²¹ V/m² where it is small."]}, "run_times": {"this_property": ["r²SCAN single point with electric field gradients (8 atoms, 2,312 k-points): 66 s on 4 vCPUs (Intel Xeon).", "r²SCAN single point with electric field gradients on a coarser k-mesh as a check (8 atoms, 1,014 k-points): 31 s on 4 vCPUs (Intel Xeon).", "r²SCAN single point (8 atoms, 512 k-points): 23 s on 4 vCPUs (AMD EPYC).", "Together these used 8.0 vCPU-minutes."]}}